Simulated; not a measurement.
{"formula": "PbFeO(BO3)", "space_group": "Pnma", "property": "infrared spectrum", "method": {"name": "r²SCAN+U (U = 2.5 eV on Fe), from the harmonic vibrations at Γ and the Born charges, with those charges from Berry phases, and with the electronic permittivity in HSE06", "program": "dft", "known_error": "In our tests of r²SCAN on 200 measured infrared and Raman lines of 41 crystals, half of the frequencies were within 1.6% and nine in ten within 7%, soft ones worst, but no intensity was compared with a measurement; none of those tests was on a magnet."}, "notes": ["In our tests HSE06's electronic permittivity was 5% below the measured one in MnO, and 7 to 25% below PBEsol+U's in four oxides.", "By symmetry, the optical modes are 11Ag + 7B1g + 11B2g + 7B3g, seen in Raman spectra alone; 13B1u + 9B2u + 13B3u, seen in infrared spectra alone; and 10Au, seen in neither.", "Only a few kinds of bond are examined in naming a mode's motion, so it may also stretch others.", "The lines are at their harmonic, transverse frequencies. Stability away from Γ wasn't calculated. Intensities are areas, averaged over directions and for a mole of the formula as it's written. A relative one has the largest as 100, and is null where symmetry forbids the line. Brackets give the direction of the field that is absorbed. Only the main shares of the kinetic energy are given.", "The values leave out spin–orbit coupling.", "The remaining notes are on the crystal's structure and ground state.", "In our tests on oxides, the gap in r²SCAN with a U missed measured ones by 0.5 eV on average, and was about as often too wide as too narrow.", "r²SCAN+U can choose the wrong magnetic order, or give one to a crystal that really has none."], "structure": {"cell": {"a": 7.125, "b": 6.01, "c": 8.301}, "sites": [["Pb", "4c", 0.0704, 0.25, 0.3584], ["Fe", "4a", 0, 0, 0], ["B", "4c", 0.2801, 0.25, 0.7677], ["O", "4c", 0.1802, 0.25, 0.9098], ["O", "4c", 0.3981, 0.25, 0.382], ["O", "8d", 0.168, 0.5513, 0.1969]], "relaxed_in": "r²SCAN+U (U = 2.5 eV on Fe)", "starting_structure": "a measured one from the Crystallography Open Database"}, "values": {"infrared_active_lines": 35, "strongest_line_cm-1": 1210, "its_intensity_km_per_mol": 1900, "total_intensity_km_per_mol": 7372, "highest_polar_longitudinal_frequency_cm-1": 1310, "lines": [{"frequency_cm-1": 53, "symmetry": "Au", "relative_intensity": null, "raman_active": false, "kinetic_energy": "Pb 94%"}, {"frequency_cm-1": 56, "symmetry": "Ag", "relative_intensity": null, "raman_active": true, "kinetic_energy": "Pb 94%"}, {"frequency_cm-1": 68, "symmetry": "B1g", "relative_intensity": null, "raman_active": true, "kinetic_energy": "Pb 96%"}, {"frequency_cm-1": 69, "symmetry": "B3g", "relative_intensity": null, "raman_active": true, "kinetic_energy": "Pb 97%"}, {"frequency_cm-1": 72, "symmetry": "B2u (∥ b)", "relative_intensity": 0, "raman_active": false, "kinetic_energy": "Fe 50%, Pb 26%, O 22%"}, {"frequency_cm-1": 73, "symmetry": "B3u (∥ a)", "relative_intensity": 0, "raman_active": false, "kinetic_energy": "Pb 84%"}, {"frequency_cm-1": 76, "symmetry": "B1u (∥ c)", "relative_intensity": 0, "raman_active": false, "kinetic_energy": "Pb 91%"}, {"frequency_cm-1": 93, "symmetry": "B2g", "relative_intensity": null, "raman_active": true, "kinetic_energy": "Pb 89%"}, {"frequency_cm-1": 98, "symmetry": "Ag", "relative_intensity": null, "raman_active": true, "kinetic_energy": "Pb 80%, O 17%"}, {"frequency_cm-1": 105, "symmetry": "B3u (∥ a)", "relative_intensity": 5, "raman_active": false, "kinetic_energy": "Pb 38%, O 29%, Fe 28%"}, {"frequency_cm-1": 109, "symmetry": "Au", "relative_intensity": null, "raman_active": false, "kinetic_energy": "Fe 89%"}, {"frequency_cm-1": 112, "symmetry": "B2g", "relative_intensity": null, "raman_active": true, "kinetic_energy": "Pb 99%"}, {"frequency_cm-1": 140, "symmetry": "B1u (∥ c)", "relative_intensity": 0, "raman_active": false, "kinetic_energy": "O 50%, Fe 35%"}, {"frequency_cm-1": 141, "symmetry": "Au", "relative_intensity": null, "raman_active": false, "kinetic_energy": "Fe 54%, O 45%"}, {"frequency_cm-1": 147, "symmetry": "B2u (∥ b)", "relative_intensity": 4, "raman_active": false, "kinetic_energy": "Fe 74%, O 19%"}, {"frequency_cm-1": 164, "symmetry": "B1u (∥ c)", "relative_intensity": 1, "raman_active": false, "kinetic_energy": "Fe 44%, O 29%, Pb 22%"}, {"frequency_cm-1": 165, "symmetry": "Ag", "relative_intensity": null, "raman_active": true, "kinetic_energy": "O 62%, Pb 24%", "motion": "shifts BO₃ groups"}, {"frequency_cm-1": 168, "symmetry": "B2u (∥ b)", "relative_intensity": 3, "raman_active": false, "kinetic_energy": "O 72%, Fe 26%", "motion": "turns BO₃ groups"}, {"frequency_cm-1": 192, "symmetry": "B2g", "relative_intensity": null, "raman_active": true, "kinetic_energy": "O 90%", "motion": "turns BO₃ groups"}, {"frequency_cm-1": 192, "symmetry": "B1g", "relative_intensity": null, "raman_active": true, "kinetic_energy": "O 95%", "motion": "turns BO₃ groups"}, {"frequency_cm-1": 195, "symmetry": "B3g", "relative_intensity": null, "raman_active": true, "kinetic_energy": "O 96%", "motion": "turns BO₃ groups"}, {"frequency_cm-1": 199, "symmetry": "Au", "relative_intensity": null, "raman_active": false, "kinetic_energy": "Fe 75%, O 19%"}, {"frequency_cm-1": 213, "symmetry": "B2u (∥ b)", "relative_intensity": 0, "raman_active": false, "kinetic_energy": "Fe 85%"}, {"frequency_cm-1": 223, "symmetry": "B3u (∥ a)", "relative_intensity": 0, "raman_active": false, "kinetic_energy": "O 64%, B 15%", "motion": "shifts BO₃ groups"}, {"frequency_cm-1": 225, "symmetry": "Au", "relative_intensity": null, "raman_active": false, "kinetic_energy": "O 61%, Fe 37%"}, {"frequency_cm-1": 233, "symmetry": "B1u (∥ c)", "relative_intensity": 3, "raman_active": false, "kinetic_energy": "O 67%, B 16%", "motion": "shifts BO₃ groups"}, {"frequency_cm-1": 251, "symmetry": "B3u (∥ a)", "relative_intensity": 4, "raman_active": false, "kinetic_energy": "Fe 64%, O 30%"}, {"frequency_cm-1": 262, "symmetry": "B2g", "relative_intensity": null, "raman_active": true, "kinetic_energy": "O 81%, B 17%", "motion": "shifts BO₃ groups"}, {"frequency_cm-1": 272, "symmetry": "B3g", "relative_intensity": null, "raman_active": true, "kinetic_energy": "O 87%", "motion": "shifts BO₃ groups"}, {"frequency_cm-1": 275, "symmetry": "B1g", "relative_intensity": null, "raman_active": true, "kinetic_energy": "O 86%", "motion": "shifts BO₃ groups"}, {"frequency_cm-1": 281, "symmetry": "B3u (∥ a)", "relative_intensity": 5, "raman_active": false, "kinetic_energy": "O 91%", "motion": "turns BO₃ groups"}, {"frequency_cm-1": 284, "symmetry": "Au", "relative_intensity": null, "raman_active": false, "kinetic_energy": "O 74%", "motion": "shifts BO₃ groups"}, {"frequency_cm-1": 289, "symmetry": "B2u (∥ b)", "relative_intensity": 35, "raman_active": false, "kinetic_energy": "O 66%, Fe 25%"}, {"frequency_cm-1": 289, "symmetry": "Ag", "relative_intensity": null, "raman_active": true, "kinetic_energy": "O 99%", "motion": "turns BO₃ groups"}, {"frequency_cm-1": 302, "symmetry": "B1u (∥ c)", "relative_intensity": 15, "raman_active": false, "kinetic_energy": "Fe 55%, O 41%"}, {"frequency_cm-1": 303, "symmetry": "B3u (∥ a)", "relative_intensity": 21, "raman_active": false, "kinetic_energy": "Fe 55%, O 42%", "motion": "stretches Fe–O"}, {"frequency_cm-1": 312, "symmetry": "Ag", "relative_intensity": null, "raman_active": true, "kinetic_energy": "O 83%, B 17%", "motion": "shifts BO₃ groups"}, {"frequency_cm-1": 316, "symmetry": "B1u (∥ c)", "relative_intensity": 6, "raman_active": false, "kinetic_energy": "O 51%, Fe 44%"}, {"frequency_cm-1": 325, "symmetry": "B3g", "relative_intensity": null, "raman_active": true, "kinetic_energy": "O 98%", "motion": "turns BO₃ groups"}, {"frequency_cm-1": 332, "symmetry": "B3u (∥ a)", "relative_intensity": 11, "raman_active": false, "kinetic_energy": "Fe 66%, O 34%"}, {"frequency_cm-1": 339, "symmetry": "Au", "relative_intensity": null, "raman_active": false, "kinetic_energy": "O 89%", "motion": "turns BO₃ groups"}, {"frequency_cm-1": 345, "symmetry": "B2g", "relative_intensity": null, "raman_active": true, "kinetic_energy": "O 83%, B 17%", "motion": "shifts BO₃ groups"}, {"frequency_cm-1": 350, "symmetry": "B2u (∥ b)", "relative_intensity": 0, "raman_active": false, "kinetic_energy": "O 94%", "motion": "turns BO₃ groups"}, {"frequency_cm-1": 355, "symmetry": "Ag", "relative_intensity": null, "raman_active": true, "kinetic_energy": "O 99%"}, {"frequency_cm-1": 359, "symmetry": "B1u (∥ c)", "relative_intensity": 20, "raman_active": false, "kinetic_energy": "Fe 47%, O 44%", "motion": "stretches Fe–O"}, {"frequency_cm-1": 362, "symmetry": "B1g", "relative_intensity": null, "raman_active": true, "kinetic_energy": "O 99%", "motion": "turns BO₃ groups"}, {"frequency_cm-1": 387, "symmetry": "B3u (∥ a)", "relative_intensity": 0, "raman_active": false, "kinetic_energy": "O 77%, Fe 15%"}, {"frequency_cm-1": 433, "symmetry": "B1u (∥ c)", "relative_intensity": 7, "raman_active": false, "kinetic_energy": "O 93%"}, {"frequency_cm-1": 435, "symmetry": "B2g", "relative_intensity": null, "raman_active": true, "kinetic_energy": "O 95%"}, {"frequency_cm-1": 489, "symmetry": "Ag", "relative_intensity": null, "raman_active": true, "kinetic_energy": "O 99%", "motion": "stretches Fe–O"}, {"frequency_cm-1": 500, "symmetry": "B3g", "relative_intensity": null, "raman_active": true, "kinetic_energy": "O 99%", "motion": "stretches Fe–O"}, {"frequency_cm-1": 504, "symmetry": "Au", "relative_intensity": null, "raman_active": false, "kinetic_energy": "O 82%, Fe 17%", "motion": "stretches Fe–O"}, {"frequency_cm-1": 509, "symmetry": "B1u (∥ c)", "relative_intensity": 10, "raman_active": false, "kinetic_energy": "O 67%, Fe 31%", "motion": "stretches Fe–O"}, {"frequency_cm-1": 512, "symmetry": "B2g", "relative_intensity": null, "raman_active": true, "kinetic_energy": "O 94%", "motion": "stretches Fe–O"}, {"frequency_cm-1": 515, "symmetry": "B2u (∥ b)", "relative_intensity": 26, "raman_active": false, "kinetic_energy": "O 83%, Fe 16%", "motion": "stretches Fe–O"}, {"frequency_cm-1": 551, "symmetry": "B1g", "relative_intensity": null, "raman_active": true, "kinetic_energy": "O 98%", "motion": "stretches Fe–O"}, {"frequency_cm-1": 555, "symmetry": "B3u (∥ a)", "relative_intensity": 6, "raman_active": false, "kinetic_energy": "O 73%, Fe 25%", "motion": "stretches Fe–O"}, {"frequency_cm-1": 615, "symmetry": "B1u (∥ c)", "relative_intensity": 1, "raman_active": false, "kinetic_energy": "O 93%", "motion": "bends BO₃ groups"}, {"frequency_cm-1": 619, "symmetry": "B1g", "relative_intensity": null, "raman_active": true, "kinetic_energy": "O 92%", "motion": "bends BO₃ groups"}, {"frequency_cm-1": 622, "symmetry": "B3u (∥ a)", "relative_intensity": 0, "raman_active": false, "kinetic_energy": "O 83%", "motion": "bends BO₃ groups"}, {"frequency_cm-1": 626, "symmetry": "B2g", "relative_intensity": null, "raman_active": true, "kinetic_energy": "O 91%", "motion": "bends BO₃ groups"}, {"frequency_cm-1": 631, "symmetry": "Ag", "relative_intensity": null, "raman_active": true, "kinetic_energy": "O 85%", "motion": "bends BO₃ groups"}, {"frequency_cm-1": 635, "symmetry": "B2u (∥ b)", "relative_intensity": 1, "raman_active": false, "kinetic_energy": "O 91%", "motion": "bends BO₃ groups"}, {"frequency_cm-1": 640, "symmetry": "Au", "relative_intensity": null, "raman_active": false, "kinetic_energy": "O 92%", "motion": "bends BO₃ groups"}, {"frequency_cm-1": 662, "symmetry": "B3g", "relative_intensity": null, "raman_active": true, "kinetic_energy": "O 92%", "motion": "bends BO₃ groups"}, {"frequency_cm-1": 702, "symmetry": "Ag", "relative_intensity": null, "raman_active": true, "kinetic_energy": "B 74%, O 26%", "motion": "bends BO₃ groups"}, {"frequency_cm-1": 702, "symmetry": "B3u (∥ a)", "relative_intensity": 5, "raman_active": false, "kinetic_energy": "B 75%, O 25%", "motion": "bends BO₃ groups"}, {"frequency_cm-1": 721, "symmetry": "B1u (∥ c)", "relative_intensity": 3, "raman_active": false, "kinetic_energy": "B 80%, O 20%", "motion": "bends BO₃ groups"}, {"frequency_cm-1": 728, "symmetry": "B2g", "relative_intensity": null, "raman_active": true, "kinetic_energy": "B 75%, O 25%", "motion": "bends BO₃ groups"}, {"frequency_cm-1": 933, "symmetry": "B2g", "relative_intensity": null, "raman_active": true, "kinetic_energy": "O 100%", "motion": "stretches B–O symmetrically"}, {"frequency_cm-1": 940, "symmetry": "B3u (∥ a)", "relative_intensity": 0, "raman_active": false, "kinetic_energy": "O 99%", "motion": "stretches B–O symmetrically"}, {"frequency_cm-1": 943, "symmetry": "B1u (∥ c)", "relative_intensity": 0, "raman_active": false, "kinetic_energy": "O 99%", "motion": "stretches B–O symmetrically"}, {"frequency_cm-1": 946, "symmetry": "Ag", "relative_intensity": null, "raman_active": true, "kinetic_energy": "O 100%", "motion": "stretches B–O symmetrically"}, {"frequency_cm-1": 1201, "symmetry": "Au", "relative_intensity": null, "raman_active": false, "kinetic_energy": "B 75%, O 25%", "motion": "stretches B–O antisymmetrically"}, {"frequency_cm-1": 1210, "symmetry": "B2u (∥ b)", "relative_intensity": 100, "raman_active": false, "kinetic_energy": "B 75%, O 24%", "motion": "stretches B–O antisymmetrically"}, {"frequency_cm-1": 1212, "symmetry": "Ag", "relative_intensity": null, "raman_active": true, "kinetic_energy": "B 74%, O 26%", "motion": "stretches B–O antisymmetrically"}, {"frequency_cm-1": 1220, "symmetry": "B3g", "relative_intensity": null, "raman_active": true, "kinetic_energy": "B 74%, O 26%", "motion": "stretches B–O antisymmetrically"}, {"frequency_cm-1": 1220, "symmetry": "B1g", "relative_intensity": null, "raman_active": true, "kinetic_energy": "B 74%, O 26%", "motion": "stretches B–O antisymmetrically"}, {"frequency_cm-1": 1226, "symmetry": "B1u (∥ c)", "relative_intensity": 55, "raman_active": false, "kinetic_energy": "B 76%, O 24%", "motion": "stretches B–O antisymmetrically"}, {"frequency_cm-1": 1229, "symmetry": "B3u (∥ a)", "relative_intensity": 37, "raman_active": false, "kinetic_energy": "B 73%, O 26%", "motion": "stretches B–O antisymmetrically"}, {"frequency_cm-1": 1297, "symmetry": "B2g", "relative_intensity": null, "raman_active": true, "kinetic_energy": "B 71%, O 29%", "motion": "stretches B–O antisymmetrically"}]}, "ground_state": {"method": "r²SCAN+U", "program": "dft", "energy_above_hull_meV_per_atom": 0, "magnetic_order": "antiferromagnetic"}, "notes_on_the_results": {"notes": ["The Born charges, as means over directions and each element's atoms, are 3.01 for Pb, 3.79 for Fe, 2.43 for B and −2.31 for O. A line's dipole needn't follow from the mean Born charges, since their principal values run from 2.55 to 3.80 for Pb, from 3.01 to 4.64 for Fe, from 0.54 to 3.45 for B and from −3.28 to −1.08 for O."]}, "run_times": {"this_property": ["r²SCAN+U finite-difference Γ-point phonons with their ground state (28 atoms, 48 k-points, spin-polarised): 7.3 min on 16 vCPUs (AMD EPYC).", "r²SCAN+U single point with Berry-phase polarisation, 26 runs (28 atoms, 80 k-points, spin-polarised): 17 to 62 s each on 16 vCPUs, summing to 16 min.", "HSE06 single point (28 atoms, 3×3×3 k-mesh, spin-polarised): 66 s on 16 vCPUs (Intel Xeon).", "HSE06 DFPT permittivity and Born charges with their ground state (28 atoms, 3×3×3 k-mesh, further k-points of its own for the field's response, spin-polarised): 17 min on 32 vCPUs (Intel Xeon).", "Together these used 15 vCPU-hours."]}}